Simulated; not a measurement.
{"title": "Sn dissolved in RuTi", "series": ["Guests in RuTi, on the Ru site", "Guests in RuTi, on the Ti site", "Sn in intermetallic compounds, on a host atom's site"], "method": "Plane-wave PAW DFT in our DFT code, in a neutral periodic cell of the ideal crystal, of fixed size, at 0 K, with no zero-point energy or spin–orbit coupling. The learned potential PET-OMat-S 1.0 proposed starting structures, and gives none of the values. r²SCAN relaxed them with quicker settings: a 2×2×2 k-mesh, a smearing of 0.2 eV, coarser grids, larger cores for a host's late metals, and plane waves that fade out around 390 eV. r²SCAN's energies are single points at those structures, on a 5×5×5 mesh (interpolated from a coarser one) with that cutoff at 450 eV and a search for lower electronic and magnetic states, and are extrapolated from a smearing of 0.1 eV to none. PBEsol, RPBE and optB86b-vdW gave single points on the coarse mesh, with spin only where r²SCAN has moments and with those structures stretched to each one's own lattice, and take r²SCAN's correction for the mesh.", "definitions": "A solution energy is that of putting one guest atom in the crystal, and is positive where that costs energy. The guest comes from white (β) Sn. A removed host atom goes to a reservoir at either of two limits. Each is where the host meets that pure element (hexagonal close-packed Ru; hexagonal close-packed Ti) or, if that comes first, where the other element's vacancies cost nothing. Each method has its own limits, which are named as in r²SCAN. These are outer bounds, which ignore antisites, the host's other compounds and any that the guest would form. A relaxation volume is by how much the defect would swell a free crystal, from the cell's pressure. The strain energy is roughly what that swelling would take off the solution energy, and hasn't been taken off. A route's highest saddle includes the making of any vacancy, and so is its activation energy in equilibrium, along its easiest direction. Routes and sites that aren't listed aren't compared, and may be lower.", "known_errors": "These solution energies haven't been checked against measurements. In compounds, activation energies were on average 51% off the measured ones, and 9 of 10 were too high. That misses our mark for the values. In tests, a final mesh 1.6 times as dense moved 9 solution energies by 0.03 eV on average (0.9% of their size, and 0.06 eV at most). Cells of twice the size moved 15 solution energies by 0.05 eV on average (1.4% of their size, and 0.19 eV at most). VASP in our DFT code's place moved 9 solution energies by 0.01 eV on average (0.3% of their size, and 0.03 eV at most).", "doubts": ["Some of these results are doubtful; see the notes after them."], "host": {"name": "RuTi", "structure": "CsCl type", "space_group": "Pm-3m (221)", "r²SCAN lattice constants, Å": [3.066, 3.066, 3.066], "r²SCAN bulk modulus, GPa": 229, "supercell": "108 sites, at least 13.01 Å from their images", "formation energy, eV per atom": {"r²SCAN": -0.85, "PBEsol": -0.75, "RPBE": -0.74, "optB86b-vdW": -0.76}, "r²SCAN mean Bader charges, e": {"Ru": -1.45, "Ti": 1.45}, "r²SCAN chemical potentials, in eV from the pure elements'": {"Ru-rich": {"Ru": 0.0, "Ti": -1.7}, "Ti-rich": {"Ru": -1.7, "Ti": 0.0}}}, "sites": {"on the Ru site": {"solution energy, eV": {"against pure Ru": {"r²SCAN": 2.11, "PBEsol": 1.85, "RPBE": 1.98, "optB86b-vdW": 1.98}, "Ru-rich": {"r²SCAN": 2.11, "PBEsol": 1.85, "RPBE": 1.98, "optB86b-vdW": 1.98}, "Ti-rich": {"r²SCAN": 0.42, "PBEsol": 0.34, "RPBE": 0.5, "optB86b-vdW": 0.45}}, "agreement": "r²SCAN, PBEsol, RPBE and optB86b-vdW put its value against pure Ru from 1.85 to 2.11 eV, a spread of 12% of r²SCAN's value.", "in r²SCAN": {"guest's nearest atoms' distances, Å": {"Ti": [2.76, 2.76, 2.76, 2.76, 2.76, 2.76, 2.76, 2.76], "Ru": [3.05, 3.06, 3.06, 3.06, 3.06, 3.06]}, "guest's Bader charge, e": -0.73, "guest's Bader volume, Å³": 20.3, "guest's moment, μB": 0.0, "relaxation volume, Å³": 7.6, "those distances in the perfect crystal, Å": {"Ti": [2.66, 2.66, 2.66, 2.66, 2.66, 2.66, 2.66, 2.66], "Ru": [3.07, 3.07, 3.07, 3.07, 3.07, 3.07]}, "guest's distance from the site, Å": 0.0, "largest move of a host atom, Å": 0.1, "strain energy of the fixed cell, eV": 0.03, "atoms around the guest (x y z from it, Å)": "Ti -1.59 -1.59 1.59; Ti 1.59 -1.59 1.59; Ti -1.59 -1.59 -1.59; Ti 1.59 -1.59 -1.59; Ti -1.59 1.59 1.59; Ti 1.59 1.59 1.59; Ti -1.59 1.59 -1.59; Ti 1.59 1.59 -1.59; Ru 0.00 0.00 3.05; Ru 0.00 -3.06 0.00; Ru 0.00 0.00 -3.06; Ru -3.06 0.00 0.00; Ru 3.06 0.00 0.00; Ru 0.00 3.06 0.00"}}, "on the Ti site": {"solution energy, eV": {"against pure Ti": {"r²SCAN": 0.88, "PBEsol": 0.89, "RPBE": 0.94, "optB86b-vdW": 0.98}, "Ru-rich": {"r²SCAN": -0.81, "PBEsol": -0.62, "RPBE": -0.54, "optB86b-vdW": -0.55}, "Ti-rich": {"r²SCAN": 0.88, "PBEsol": 0.89, "RPBE": 0.94, "optB86b-vdW": 0.98}}, "agreement": "r²SCAN, PBEsol, RPBE and optB86b-vdW put its value against pure Ti from 0.88 to 0.98 eV, a spread of 11% of r²SCAN's value.", "in r²SCAN": {"guest's nearest atoms' distances, Å": {"Ru": [2.71, 2.71, 2.71, 2.71, 2.71, 2.71, 2.71, 2.71], "Ti": [3.06, 3.06, 3.06, 3.06, 3.06, 3.06]}, "guest's Bader charge, e": 0.34, "guest's Bader volume, Å³": 15.5, "guest's moment, μB": 0.0, "relaxation volume, Å³": 3.9, "those distances in the perfect crystal, Å": {"Ru": [2.66, 2.66, 2.66, 2.66, 2.66, 2.66, 2.66, 2.66], "Ti": [3.07, 3.07, 3.07, 3.07, 3.07, 3.07]}, "guest's distance from the site, Å": 0.0, "largest move of a host atom, Å": 0.05, "strain energy of the fixed cell, eV": 0.01, "atoms around the guest (x y z from it, Å)": "Ru 1.56 1.56 -1.56; Ru 1.56 1.56 1.56; Ru -1.56 1.56 1.56; Ru 1.56 -1.56 1.56; Ru 1.56 -1.56 -1.56; Ru -1.56 -1.56 1.56; Ru -1.56 1.56 -1.56; Ru -1.56 -1.56 -1.56; Ti 0.00 3.06 0.00; Ti -3.06 0.00 0.00; Ti 3.06 0.00 0.00; Ti 0.00 -3.06 0.00; Ti 0.00 0.00 3.06; Ti 0.00 0.00 -3.06"}}}, "compared": {"Ru-rich": {"lowest of these sites": {"r²SCAN": "Ti site", "PBEsol": "Ti site", "RPBE": "Ti site", "optB86b-vdW": "Ti site"}, "each route's highest saddle over the guest on its lowest site, eV": {"by Ru vacancies": {"r²SCAN": 9.93, "PBEsol": 9.21, "RPBE": 8.79, "optB86b-vdW": 9.09}, "by Ti vacancies": {"r²SCAN": 4.73, "PBEsol": 4.78, "RPBE": 4.29, "optB86b-vdW": 4.46}}, "lowest of these routes": {"r²SCAN": "by Ti vacancies", "PBEsol": "by Ti vacancies", "RPBE": "by Ti vacancies", "optB86b-vdW": "by Ti vacancies"}}, "Ti-rich": {"lowest of these sites": {"r²SCAN": "Ru site", "PBEsol": "Ru site", "RPBE": "Ru site", "optB86b-vdW": "Ru site"}, "each route's highest saddle over the guest on its lowest site, eV": {"by Ru vacancies": {"r²SCAN": 5.31, "PBEsol": 5.23, "RPBE": 4.79, "optB86b-vdW": 5.04}, "by Ti vacancies": {"r²SCAN": 6.9, "PBEsol": 6.84, "RPBE": 6.22, "optB86b-vdW": 6.52}}, "lowest of these routes": {"r²SCAN": "by Ru vacancies", "PBEsol": "by Ru vacancies", "RPBE": "by Ru vacancies", "optB86b-vdW": "by Ru vacancies"}}}, "notes_on_the_results": {"doubts": ["The route by Ru vacancies has doubts, which its own record lists.", "The route by Ti vacancies has doubts, which its own record lists."]}, "run_times": ["r²SCAN relaxation of the perfect supercell, in our DFT code (108 atoms): 68 s on 16 vCPUs (AMD EPYC).", "r²SCAN single points at the full cutoff, on the fine mesh with a search for lower electronic states, and on the coarse mesh, in our DFT code (108 atoms): 961 s on 16 vCPUs (AMD EPYC).", "single points in PBEsol, RPBE, optB86b-vdW, in our DFT code (108 atoms): 217 s on 8 vCPUs (AMD EPYC).", "relaxations of a reference crystal or molecule in each functional, in our DFT code, 8 runs (2 to 4 atoms): 6 to 54 s each on 8 vCPUs (AMD EPYC).", "a search for single sites' forms with the learned potential PET-OMat-S 1.0, which only proposes structures, 2 runs (108 atoms): 47 s each on 4 vCPUs (AMD EPYC).", "r²SCAN relaxations of one site, in our DFT code, 2 runs (108 atoms): 113 to 162 s each on 8 vCPUs (Intel Xeon 6975P-C, Intel Xeon Platinum 8488C).", "r²SCAN single points at the full cutoff, on the fine mesh with a search for lower electronic states, and on the coarse mesh, in our DFT code, 2 runs (108 atoms): 42 s each on one H100.", "single points in PBEsol, RPBE, optB86b-vdW, in our DFT code, 2 runs (108 atoms): 13 to 14 s each on one H100."]}